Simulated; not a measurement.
{"formula": "Cs3Ga2F9", "space_group": "P6_3/mmc", "property": "electric field gradients and quadrupole couplings", "method": {"name": "r²SCAN", "program": "dft", "known_error": "In our tests on 74 crystals, 83 quadrupole couplings of various elements lay typically 10% from the measured ones, and within 25% four times in five, though small ones can be far off."}, "notes": ["The gradients are for atoms at rest. Vzz is the tensor's principal value of largest size. A coupling is the size of eQVzz/h, for the isotope's tabulated quadrupole moment Q (Stone, IAEA, INDC(NDS)-0833, 2021). A site's number counts its element's sites in the structure's order.", "The remaining notes are on the crystal's structure and ground state.", "The gap of a halide in r²SCAN is typically 25 to 35% too narrow, by our tests."], "structure": {"cell": {"a": 6.309, "c": 14.702}, "sites": [["Cs", "2c", "1/3", "2/3", 0.25], ["Cs", "4f", "1/3", "2/3", 0.5665], ["Ga", "4e", 0, 0, 0.1533], ["F", "6h", 0.8695, 0.739, 0.25], ["F", "12k", 0.1481, 0.2962, 0.0955]], "relaxed_in": "r²SCAN", "starting_structure": "a calculated one from the Materials Cloud three-dimensional crystals database, as copied in the data set Massive Atomic Diversity"}, "values": {"sites": {"Cs1": {"Vzz_1e21_V_per_m2": -3.1, "asymmetry": 0.0, "isotope": "133Cs", "quadrupole_coupling_size_MHz": 0.257, "highest_NQR_line_MHz": 0.055}, "Cs2": {"Vzz_1e21_V_per_m2": 4.04, "asymmetry": 0.0, "isotope": "133Cs", "quadrupole_coupling_size_MHz": 0.335, "highest_NQR_line_MHz": 0.072}, "Ga": {"Vzz_1e21_V_per_m2": 2.84, "asymmetry": 0.0, "Vzz_axis": "along c", "isotope": "69Ga", "quadrupole_coupling_size_MHz": 11.7, "highest_NQR_line_MHz": 5.87}, "F1": {"Vzz_1e21_V_per_m2": -7.53, "asymmetry": 0.3}, "F2": {"Vzz_1e21_V_per_m2": 10.4, "asymmetry": 0.14}}}, "ground_state": {"method": "r²SCAN", "program": "dft", "energy_above_hull_meV_per_atom": 0, "magnetic_order": "none"}, "notes_on_the_results": {"notes": ["By Löwdin's projections, Ga's p orbital along the axis of Vzz holds 0.36 electrons, and the two across it 0.38 each on average. These counts move charge from anions to cations, so they compare only between sites with like neighbours, and to about 0.03 electron. In our tests an imbalance of under 0.2 electron followed the gradient poorly."]}, "run_times": {"this_property": ["r²SCAN single point with electric field gradients (28 atoms, 108 k-points): 20 s on 4 vCPUs (AMD EPYC).", "r²SCAN single point (28 atoms, 108 k-points): 52 s on 4 vCPUs (AMD EPYC).", "Together these used 4.8 vCPU-minutes."]}}